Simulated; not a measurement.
{"formula": "Sr3Au4Sb4", "space_group": "Immm", "property": "Mössbauer parameters", "of": {"nucleus": "197Au"}, "method": {"name": "r²SCAN+rVV10", "program": "dft", "known_error": "Those of linear gold(I) were 11 to 38% too small, and those of square-planar gold(III) up to 1.9 mm/s off, most of all where the measured one is near zero."}, "notes": ["Spin–orbit coupling is left out, which can move the gradients at and beside Au and Sb. In our tests it moved some heavy elements' by next to nothing, and Bi's in Bi₂Se₃ by over half.", "The line was fitted to shifts from −1.47 to +2.45 mm/s, so one outside that range may be further off."], "structure": {"cell": {"a": 4.47, "b": 4.671, "c": 28.467}, "sites": [["Sr", "2a", 0, 0, 0], ["Sr", "4j", 0.5, 0, 0.3571], ["Au", "4i", 0, 0, 0.4529], ["Au", "4j", 0.5, 0, 0.1888], ["Sb", "4i", 0, 0, 0.2516], ["Sb", "4j", 0.5, 0, 0.0956]], "relaxed_in": "r²SCAN+rVV10", "starting_structure": "a calculated one from the Alexandria database"}, "values": {"sites": {"Au1": {"isomer_shift_mm_per_s": null, "quadrupole_splitting_mm_per_s": 5.03, "Vzz_1e21_V_per_m2": 45.9, "asymmetry": 0.45, "Vzz_axis": "along a"}, "Au2": {"isomer_shift_mm_per_s": null, "quadrupole_splitting_mm_per_s": -1.61, "Vzz_1e21_V_per_m2": -15.1, "asymmetry": 0.19, "Vzz_axis": "along c (towards a neighbouring Sb)"}}}, "ground_state": {"method": "r²SCAN+rVV10", "program": "dft", "energy_above_hull_meV_per_atom": 100, "magnetic_order": "none"}, "notes_on_the_results": {"notes": ["The parameters are for atoms at rest. Velocities are for the γ ray of 77.3 keV. The splitting has the sign of eQVzz, for the ground level's tabulated quadrupole moment Q of +547 mb (Stone, IAEA, INDC(NDS)-0833, 2021). A site's number counts its element's sites in the structure's order.", "At Au1 the isomer shift comes out as +3.41 mm/s.", "At Au2 the isomer shift comes out as +2.66 mm/s.", "By Löwdin's projections in the DFT code, Au1's d orbitals hold 9.69 electrons, and dxy + dx²−y² − (dxz + dyz)/2 − dz² is −0.04, with z along the axis of Vzz; Au2's d orbitals hold 9.66 electrons, and dxy + dx²−y² − (dxz + dyz)/2 − dz² is +0.02, with z along the axis of Vzz. These counts move charge from anions to cations, so they compare only between sites with like neighbours, and to about 0.03 electron. A positive imbalance makes Vzz more positive, but uneven p orbitals, which aren't counted, often outweigh it.", "The isomer shift is against a source in Pt, from the density at the nucleus by a straight line that is fitted to the measured shifts of 12 sites. It misses those by nearly a fifth of their range, so the shift isn't given as a value."]}, "run_times": {"this_property": ["r²SCAN+rVV10 single point with electric field gradients (11 atoms, 675 k-points): 2.3 min on 4 vCPUs (Intel Xeon).", "r²SCAN+rVV10 single point with electric field gradients on a coarser k-mesh as a check (11 atoms, 288 k-points): 24 s on 4 vCPUs (Intel Xeon).", "r²SCAN+rVV10 single point (11 atoms, 288 k-points): 15 s on 16 vCPUs (AMD EPYC).", "Together these used 15 vCPU-minutes."]}}